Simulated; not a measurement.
{"formula": "PdAu2Zn6", "space_group": "C2/m", "property": "orbital make-up of the electronic states", "method": {"name": "r²SCAN, with Löwdin's projections of the states", "program": "our DFT code", "known_error": "In our tests on 61 crystals, our DFT code and VASP agreed within 0.05 eV on a centre and 1 point on a share nine times in ten, but another choice of orbitals often changes a share by 10 to 60% of itself, and typically moves a centre by 0.1 eV, or by 0.3 for an early metal's d and 0.7 for a metal's p."}, "notes": ["Our DFT code projects the states on free atoms' orbitals, made orthogonal by Löwdin's method, and our own script averages over energy, so counts and shares are approximate.", "A shell's centre is the mean energy of the middle 80% of its filled states, over all its element's atoms, and its marks are the means around their 10% and 90% points. Its count includes its share of the bonds, so a formally empty shell has one too.", "In our tests against measurement (in arXiv:1505.05245 and arXiv:2007.11150), r²SCAN put the d states of Zn and Cd 1.6 to 3.2 eV too high.", "Energies are from the Fermi level, and states are counted down to −12 eV, or −17 for Zn 3d. A shell may have gaps between its marks, so its centre is a mean and needn't be a level. Weight in a distant band can pull a mark far out, and the centre too.", "Densities of states are of both spins, and are converged to about 5%, except beside narrow peaks and in dips. Those at the Fermi level are averaged over about 0.1 eV, so beside a steep edge they take in its tail.", "These states are calculated without spin–orbit coupling, which would split Au 5d."], "caution": "Some of these results are doubtful; see the notes after them.", "values": {"filled_shells": {"Pd 4d": {"electrons_per_atom": 9.6, "centre_eV": -3.63, "lower_mark_eV": -5.7, "upper_mark_eV": -2.4}, "Au 5d": {"electrons_per_atom": 9.8, "centre_eV": -5.31, "lower_mark_eV": -7.4, "upper_mark_eV": -3.8}, "Zn 3d": {"electrons_per_atom": 10.0, "centre_eV": -7.88, "lower_mark_eV": -8.4, "upper_mark_eV": -7.1}}, "states_at_the_fermi_level_per_eV_per_atom": 0.19, "mean_states_per_eV_per_atom_in_ranges_from_the_fermi_level": {"−1.5 to 0 eV": 0.25, "−0.3 to 0 eV": 0.21, "0 to 0.3 eV": 0.19, "0 to 1.5 eV": 0.23}, "shares_at_the_fermi_level_percent": {"Pd 4d": 6, "Au 5d": 5, "Zn 3d": 1, "the rest": 88}, "states_at_the_fermi_level_per_eV_per_atom_of_its_element": {"Pd 4d": 0.099, "Au 5d": 0.04, "Zn 3d": 0.004}}, "structure": {"cell": {"a": 8.978, "b": 3.74, "c": 8.435, "beta": 110.86}, "sites": [["Pd", "2a", 0, 0, 0], ["Au", "4i", 0.3282, 0, 0.4232], ["Zn", "4i", -0.0024, 0, 0.6695], ["Zn", "4i", 0.3329, 0, 0.1037], ["Zn", "4i", 0.3404, 0, 0.7876]], "relaxed_in": "r²SCAN", "starting_structure": "a calculated one from the Alexandria database"}, "ground_state": {"method": "r²SCAN", "program": "our DFT code", "energy_above_hull_meV_per_atom": 8, "magnetic_order": "none"}, "notes_on_the_results": {"notes": ["Within 1.5 eV of the Fermi level the density of states, per eV and atom and averaged over about 0.1 eV, is highest (0.34) at the upper end of that range. Within 1.5 eV of the Fermi level it is lowest (0.19) at +0.20 eV.", "The rest of the states lies in shells that aren't named, such as most elements' outer s, or in no orbital, as between the atoms. At the Fermi level it is so large that the named shells are a poor description. Most metals' empty p shells aren't projected on, so their neighbours' counts and shares take in part of that weight."]}, "run_times": {"this_property": ["Our DFT code, r²SCAN single point with density of states (9 atoms, 11×11×11 k-mesh, 20×20×20 k-mesh for the density of states): 85 s on 16 vCPUs (AMD EPYC)."]}}